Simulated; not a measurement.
{"formula": "YPd2In2", "space_group": "P4/nmm", "property": "relaxed structure and formation energy", "method": {"name": "r²SCAN", "program": "dft", "known_error": "On alloys and other crystals with few anions or none in our tests, it missed measured formation enthalpies by 0.05 eV per atom and volumes by 1.5% on average. Its competing phases and elements may have used any of our builds. Put on one zero, their energies agreed within 0.13 meV per atom in nine of ten, but about one magnetic run in fifty ended in another state."}, "notes": ["The hull is built from a list of measured and predicted phases of these elements, in the same method. Most of those were relaxed by a learned potential and then loosely by DFT, which in a few left the potential's cell as it was.", "In our tests the cohesive energies of 22 transition metals missed by 0.4 eV per atom on average, and a compound carries its elements' errors in proportion.", "The states at the Fermi level are averaged over about 0.1 eV.", "A label such as Pd1 counts that element's sites, in the structure's order.", "The formation energy is relative to hcp Y (ferromagnetic in r²SCAN, unlike the real metal; the moments lower that metal by about 40 meV per Y atom), fcc Pd (ferromagnetic in r²SCAN, unlike the real metal; the moments lower that metal by about 10 meV per Pd atom) and tetragonal In."], "caution": "Some of these results are doubtful; see the notes after them.", "values": {"formation_energy_eV_per_atom": -0.671, "energy_above_hull_meV_per_atom": 111, "cohesive_energy_eV_per_atom": 4.1, "band_gap_eV": 0.0, "states_at_fermi_level_per_eV_per_atom": 0.52, "unenhanced_sommerfeld_coefficient_mJ_per_K2_per_mol_of_atoms": 1.23, "density_g_per_cm3": 8.26, "volume_Å3_per_atom": 21.36, "magnetic_order": "none", "dimensions_of_bonding": 3, "is_polar": false, "nearest_neighbours_Å": {"Pd–In": 2.62, "Y–Pd": 3.13}, "neighbours": {"Y": "4 Pd at 3.13 Å and 8 In (4 at 3.37 and 4 at 3.52 Å)", "Pd1": "4 In at 2.66 Å and 4 Pd at 2.96 Å", "Pd2": "5 In (1 at 2.62 and 4 at 2.78 Å) and 4 Y at 3.13 Å", "In1": "4 Pd at 2.78 Å, 4 In at 2.96 Å and 4 Y at 3.52 Å [cuboctahedron]", "In2": "5 Pd (1 at 2.62 and 4 at 2.66 Å) and 4 Y at 3.37 Å"}, "lowest_mixture_of_other_formulas": [{"formula": "YPd3In2", "space_group": "Pnma", "share_of_atoms": 0.6, "formation_energy_eV_per_atom": -0.791, "structure_is_by_analogy": true}, {"formula": "YPdIn2", "space_group": "I4mm", "share_of_atoms": 0.4, "formation_energy_eV_per_atom": -0.771, "structure_is_by_analogy": true}], "energy_above_that_mixture_meV_per_atom": 111}, "structure": {"origin_choice": 2, "cell": {"a": 4.19, "c": 12.166}, "sites": [["Y", "2c", 0.25, 0.25, 0.267], ["Pd", "2a", 0.75, 0.25, 0], ["Pd", "2c", 0.25, 0.25, 0.6503], ["In", "2b", 0.75, 0.25, 0.5], ["In", "2c", 0.25, 0.25, 0.8654]], "relaxed_in": "r²SCAN", "before_relaxation": {"source": "a guess, made by putting other elements into a known structure and scaling its cell", "space_group": "P4/nmm", "origin_choice": 2, "cell": {"a": 4.592, "c": 10.35}, "sites": [["Y", "2c", 0.25, 0.25, 0.2468], ["Pd", "2a", 0.75, 0.25, 0], ["Pd", "2c", 0.25, 0.25, 0.6285], ["In", "2b", 0.75, 0.25, 0.5], ["In", "2c", 0.25, 0.25, 0.8786]]}}, "notes_on_the_results": {"notes": ["DFT reaches this structure both by itself and after a learned potential has taken the relaxation's first steps. No distortion of lower symmetry was looked for, except any that an order of spins or orbitals brings, so the crystal may be unstable against one.", "The crystal's relaxation moved far from the starting structure.", "Another structure of this formula, one from Alexandria in space group P2_1/m, lies 77 meV per atom below the crystal. That structure has a formation energy of −0.749 eV per atom and 21.3 Å³ per atom, and is listed with 10 atoms in its primitive cell. On its own mesh of k-points, that structure's gap is zero in r²SCAN.", "No lower state came from starting with parallel or opposed spins."]}, "run_times": {"relaxation_and_ground_state": ["The learned potential PET-MAD, first guess at the structure, which DFT may not use (10 atoms): 12 s on 4 vCPUs (AMD EPYC).", "r²SCAN single point, 10 runs: from 14 s (10 atoms, 144 k-points, light settings) to 61 s (20 atoms, 72 k-points, spin-polarised, light settings) on 4 vCPUs (Intel Xeon), summing to 4.8 min.", "r²SCAN single point, 2 runs (20 atoms, 72 k-points, spin-polarised, light settings): 29 to 36 s each on 16 vCPUs (Intel Xeon).", "r²SCAN relaxation, 3 runs (10 atoms): from 9 s (243 k-points, 5 steps) to 21 s (192 k-points, 9 steps) on 16 vCPUs (Intel Xeon), summing to 40 s.", "r²SCAN relaxation, 2 runs (10 atoms): 18 s (100 k-points, 3 steps) and 35 s (72 k-points, 9 steps) on 4 vCPUs (Intel Xeon).", "r²SCAN single point with band energies (10 atoms, 196 k-points, bands at 121 k-points): 18 s on 16 vCPUs (Intel Xeon).", "Together these used 56 vCPU-minutes."]}}